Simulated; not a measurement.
{"material": "amorphous SiO₂/largely crystalline HfO₂ with an oxide layer of 50% Gd and 50% Ge", "family": "dipole layers between amorphous silica and largely crystalline hafnia", "design": {"dopant": "Ge", "codopant": "Gd", "share": 50}, "added_cations_1e14_per_cm2": {"Gd": 3.63, "Ge": 3.63}, "method": "Learned potentials made this structure. NEP89 quenched the two films, and PET-MAD relaxed them, and then, with every mass set to 25 u, melted the middle of the stack at 5000 K, held it at 3200 K for 4.5 ps, cooled it to 1400 K in 9 ps and then to 100 K, and relaxed it. r²SCAN in VASP at 420 eV (PAW, Γ point, dipole correction) then relaxed it for up to 12 steps, towards 0.12 eV/Å. Atoms tagged 0 stayed where the potentials put them, and those tagged 2 moved as one body. A threshold shift is the vacuum step of a blank, which is the same stack with a layer of HfO₂, less this stack's. The learned potential is poor for open 4f shells, so it melted Y in place of Gd, and only the DFT relaxation tells the two apart. There Gd is trivalent, with its 4f electrons held in the core, so their levels are left out of the gap. Our DFT code has no PAW file of Eu, Gd or Yb with 4f in the core, so VASP calculated these cells. The undoped ones are our DFT code's.", "check_against_measurements": "This method missed its check: for six elements, differences between mean shifts were 0.32 V off, where 0.25 was allowed and predicting no change gives 0.44. That supports a large change's direction, and not its size. The other quantities are unchecked. Measured with Gd alone, in other stacks: about −0.35 V from a cap of unknown dose, though +0.11 V without the gate's silicon overlayer (Caraveo-Frescas et al., Applied Physics Letters, 2012). No measured shift was compared for Ge.", "limits": "There is no silicon channel, gate metal or fixed charge, and the layer was put at the interface by hand. The potentials have no explicit long-range electrostatics. PET-MAD's energies favour large dipoles more than r²SCAN's do, so it probably exaggerates differences between layers. The slab's free faces can set its gap. The melt's height is fixed by an assumed volume for each oxide, which the added thickness mostly repeats.", "note": "This is one small glass. Its step scatters from glass to glass by 0.6 to 1.2 V, depending on the layer, so only the mean of many is a prediction. A state's shares are of its weight inside VASP's PAW spheres, and another division would give other shares.", "zero_of_the_shifts": "The blank only adds HfO₂ to HfO₂, which should shift nothing, yet its vacuum step lies 0.26 ± 0.05 V from that of the stack with no layer, for an unknown cause. So the zero of these shifts is unsure by about that much, and those from the blank were mostly more negative than the measured ones.", "threshold_shift_of_all_cells_V": {"mean": -0.28, "standard_error": 0.069, "cells": 125, "mean_from_the_stack_with_no_layer": -0.024}, "r2SCAN": {"vacuum_step_hafnia_less_silica_eV": -1.056, "slab_gap_eV": 4.077, "highest_filled_state_shares": {"O": 0.88, "Si": 0.0, "Hf": 0.02, "Gd": 0.09, "Ge": 0.01}, "lowest_empty_state_shares": {"O": 0.44, "Si": 0.03, "Hf": 0.15, "Gd": 0.03, "Ge": 0.36}, "threshold_shift_V": -0.528, "largest_force_left_eV_per_angstrom": 0.078, "dopants": {"Gd": {"effective_coordination_number": 4.9, "oxygen_bond_angstrom": 2.266, "share_of_its_oxygens_on_Si": 0.5, "share_of_its_oxygens_on_Hf": 0.65}, "Ge": {"effective_coordination_number": 3.96, "oxygen_bond_angstrom": 1.763, "share_of_its_oxygens_on_Si": 0.38, "share_of_its_oxygens_on_Hf": 0.56}}, "Si_O_Si_bridges": 41, "oxygens_on_one_Si": 14, "O_O_bonds": 0}, "structure_from_the_learned_potentials": {"cell_angstrom": [10.5, 10.5, 29.0], "elements": "O O Si O O O O Si O O O Si O O O Si O Si Si O O O O O O O Si O Si Si O O O Si O O Si O Si O Si O O O O Si O O Si O Si O O O O Si O O Si O O Si Si O O Si Si O Si Si O O O Hf O Hf O Hf Hf Hf Hf Hf O O O O O Hf O O O O O O O Hf O Hf O Hf O Hf O O Hf O Hf O Hf O O O Hf O O O O Hf O O O O O Hf O Hf Hf O O O Hf O Hf O O O O Hf O Hf O O O O O O O Gd O Gd O O Ge O O O Ge O O O Ge Ge O Gd O Gd", "tags": "0111011001111001111101001101100101010000011001100000110001111011000011011112221212222212111212112221222111221211112221221212112112111111222221211111111111111111111111", "positions_angstrom": [[8.967, 6.445, 8.187], [9.376, 0.681, 12.95], [1.893, 3.131, 11.67], [4.777, 6.771, 9.783], [9.405, 0.626, 8.073], [9.832, 6.582, 12.139], [9.521, 4.708, 10.422], [9.169, 3.607, 6.318], [5.308, 5.463, 5.359], [5.316, 2.31, 13.854], [8.171, 8.679, 12.636], [8.314, 7.192, 11.924], [3.638, 5.53, 12.044], [7.286, 8.563, 7.95], [1.901, 3.538, 7.6], [0.066, 0.646, 11.863], [7.314, 0.606, 9.632], [2.07, 4.34, 8.946], [8.862, 0.138, 9.462], [2.722, 9.876, 9.847], [4.008, 9.13, 7.439], [3.656, 4.661, 9.1], [6.119, 5.39, 7.792], [0.86, 5.498, 8.86], [2.641, 7.732, 11.172], [9.444, 4.144, 13.251], [3.455, 10.267, 8.435], [5.857, 4.096, 11.946], [2.445, 9.34, 11.361], [6.698, 5.622, 6.24], [3.082, 10.198, 5.278], [9.808, 0.919, 10.487], [2.336, 0.606, 7.611], [9.708, 4.232, 14.882], [7.866, 4.524, 5.893], [3.328, 9.719, 12.68], [9.377, 0.523, 6.446], [7.292, 7.122, 5.884], [1.704, 3.716, 5.997], [3.676, 7.601, 5.144], [1.979, 0.696, 6.016], [0.912, 9.756, 11.794], [7.43, 6.15, 12.789], [3.804, 6.419, 7.324], [4.608, 0.813, 8.958], [4.849, 1.957, 15.375], [5.55, 9.544, 10.702], [8.884, 2.026, 5.994], [8.414, 7.812, 8.861], [9.402, 3.874, 7.903], [4.685, 5.792, 8.515], [0.396, 0.261, 5.868], [1.815, 3.225, 10.087], [3.366, 2.998, 12.359], [2.661, 4.949, 5.434], [9.754, 5.168, 8.808], [0.123, 4.007, 5.636], [1.075, 1.86, 12.2], [5.027, 2.768, 12.326], [5.232, 7.324, 12.216], [7.892, 7.251, 10.349], [7.172, 8.71, 6.316], [10.063, 4.969, 11.971], [5.475, 1.556, 11.35], [8.358, 9.813, 5.948], [4.127, 9.036, 5.823], [3.829, 6.07, 5.741], [2.122, 2.226, 5.44], [3.994, 6.856, 11.221], [5.746, 0.491, 10.096], [5.762, 9.239, 5.651], [9.304, 9.05, 9.414], [9.237, 3.77, 18.246], [3.692, 3.48, 18.002], [7.84, 6.12, 17.972], [3.834, 9.396, 22.321], [0.332, 5.515, 23.801], [2.081, 1.559, 23.425], [1.126, 6.459, 16.619], [7.33, 4.152, 22.331], [5.792, 5.494, 19.735], [2.082, 6.812, 23.429], [9.072, 5.562, 21.85], [7.334, 7.96, 23.856], [9.07, 0.311, 21.838], [0.332, 7.957, 23.852], [3.838, 9.742, 19.964], [0.332, 4.149, 22.327], [4.448, 1.861, 19.008], [9.828, 9.725, 15.088], [10.461, 1.723, 19.762], [5.585, 8.281, 22.041], [3.795, 4.63, 20.025], [2.081, 5.561, 21.846], [6.165, 9.871, 18.121], [7.233, 8.118, 18.722], [7.329, 2.707, 23.854], [7.331, 9.398, 22.322], [9.078, 3.035, 22.038], [9.089, 5.364, 19.603], [9.081, 8.282, 22.037], [0.331, 9.397, 22.323], [7.326, 0.265, 23.796], [0.334, 4.496, 20.308], [5.829, 9.761, 16.094], [0.386, 9.78, 20.217], [9.078, 1.561, 23.424], [5.58, 3.035, 22.04], [1.674, 0.734, 19.654], [5.583, 5.564, 21.848], [9.767, 7.331, 16.224], [7.154, 8.028, 16.483], [0.009, 2.348, 17.637], [5.571, 4.331, 18.075], [3.833, 0.262, 23.794], [2.083, 3.032, 22.035], [0.332, 2.705, 23.847], [9.02, 0.234, 19.687], [5.579, 0.312, 21.836], [3.832, 7.956, 23.852], [7.339, 4.236, 20.142], [2.082, 8.282, 22.037], [7.35, 1.551, 19.612], [5.583, 6.811, 23.434], [2.514, 7.471, 19.331], [10.248, 9.459, 16.976], [5.58, 1.558, 23.424], [7.052, 10.276, 14.444], [5.243, 7.35, 18.983], [0.324, 0.264, 23.794], [5.662, 0.501, 19.728], [7.476, 6.776, 20.19], [1.893, 5.622, 19.643], [7.297, 9.555, 20.278], [2.509, 6.798, 15.11], [9.086, 0.908, 17.651], [7.329, 5.515, 23.812], [9.081, 6.812, 23.433], [3.829, 2.704, 23.854], [3.832, 4.148, 22.328], [2.079, 0.309, 21.842], [1.098, 0.331, 17.736], [3.832, 5.514, 23.803], [1.43, 8.45, 16.737], [0.6, 5.051, 15.185], [2.451, 5.158, 17.686], [5.052, 5.298, 14.392], [2.945, 8.935, 15.095], [1.166, 4.521, 12.196], [2.955, 4.995, 14.111], [4.22, 0.449, 15.32], [9.06, 8.955, 18.507], [8.65, 9.916, 13.862], [8.355, 5.038, 15.467], [1.915, 2.596, 18.474], [6.116, 1.688, 16.37], [5.744, 5.639, 12.868], [3.999, 8.976, 17.115], [9.921, 2.857, 15.717], [3.804, 3.08, 15.967], [3.822, 8.404, 18.737], [8.212, 6.573, 16.318], [0.196, 6.268, 18.564], [7.25, 2.89, 17.907], [5.012, 8.546, 14.753], [5.545, 9.465, 12.824]]}, "structure_after_r2SCAN": {"cell_angstrom": [10.5, 10.5, 29.0], "elements": "O O Si O O O O Si O O O Si O O O Si O Si Si O O O O O O O Si O Si Si O O O Si O O Si O Si O Si O O O O Si O O Si O Si O O O O Si O O Si O O Si Si O O Si Si O Si Si O O O Hf O Hf O Hf Hf Hf Hf Hf O O O O O Hf O O O O O O O Hf O Hf O Hf O Hf O O Hf O Hf O Hf O O O Hf O O O O Hf O O O O O Hf O Hf Hf O O O Hf O Hf O O O O Hf O Hf O O O O O O O Gd O Gd O O Ge O O O Ge O O O Ge Ge O Gd O Gd", "tags": "0111011001111001111101001101100101010000011001100000110001111011000011011112221212222212111212112221222111221211112221221212112112111111222221211111111111111111111111", "positions_angstrom": [[8.967, 6.445, 8.187], [9.316, 0.693, 12.898], [1.876, 3.089, 11.636], [4.759, 6.772, 9.774], [9.405, 0.626, 8.073], [9.813, 6.538, 12.14], [9.503, 4.693, 10.392], [9.169, 3.607, 6.318], [5.308, 5.463, 5.359], [5.334, 2.367, 13.788], [8.181, 8.675, 12.568], [8.304, 7.175, 11.907], [3.61, 5.512, 12.025], [7.286, 8.563, 7.95], [1.901, 3.538, 7.6], [0.028, 0.64, 11.837], [7.315, 0.596, 9.615], [2.065, 4.337, 8.946], [8.863, 0.14, 9.457], [2.684, 9.855, 9.808], [4.008, 9.13, 7.439], [3.652, 4.657, 9.096], [6.119, 5.39, 7.792], [0.86, 5.498, 8.86], [2.574, 7.686, 11.103], [9.354, 4.052, 13.131], [3.455, 10.267, 8.435], [5.835, 4.113, 11.855], [2.346, 9.29, 11.289], [6.698, 5.622, 6.24], [3.082, 10.198, 5.278], [9.799, 0.96, 10.458], [2.336, 0.606, 7.611], [9.572, 4.106, 14.764], [7.866, 4.524, 5.893], [3.22, 9.688, 12.595], [9.377, 0.523, 6.446], [7.292, 7.122, 5.884], [1.704, 3.716, 5.997], [3.676, 7.601, 5.144], [1.979, 0.696, 6.016], [0.817, 9.719, 11.717], [7.394, 6.165, 12.786], [3.804, 6.419, 7.324], [4.608, 0.813, 8.958], [4.746, 1.885, 15.224], [5.537, 9.498, 10.617], [8.884, 2.026, 5.994], [8.414, 7.812, 8.861], [9.402, 3.874, 7.903], [4.685, 5.792, 8.515], [0.396, 0.261, 5.868], [1.788, 3.198, 10.056], [3.37, 2.954, 12.272], [2.661, 4.949, 5.434], [9.754, 5.168, 8.808], [0.123, 4.007, 5.636], [1.084, 1.809, 12.188], [5.034, 2.771, 12.249], [5.18, 7.331, 12.184], [7.886, 7.226, 10.332], [7.172, 8.71, 6.316], [10.037, 4.929, 11.935], [5.485, 1.497, 11.348], [8.358, 9.813, 5.948], [4.127, 9.036, 5.823], [3.829, 6.07, 5.741], [2.122, 2.226, 5.44], [3.948, 6.842, 11.196], [5.755, 0.461, 10.065], [5.762, 9.239, 5.651], [9.3, 9.05, 9.423], [9.163, 3.713, 18.053], [3.549, 3.41, 17.849], [7.702, 6.035, 17.776], [3.68, 9.335, 22.079], [0.178, 5.454, 23.559], [1.927, 1.498, 23.183], [0.961, 6.377, 16.455], [7.175, 4.091, 22.089], [5.646, 5.444, 19.516], [1.928, 6.75, 23.187], [8.918, 5.501, 21.608], [7.18, 7.899, 23.614], [8.916, 0.25, 21.596], [0.178, 7.896, 23.61], [3.699, 9.673, 19.772], [0.178, 4.088, 22.085], [4.31, 1.808, 18.844], [9.901, 9.657, 14.926], [10.311, 1.639, 19.547], [5.431, 8.22, 21.798], [3.642, 4.555, 19.811], [1.927, 5.5, 21.604], [6.022, 9.763, 17.948], [7.104, 8.037, 18.517], [7.175, 2.646, 23.612], [7.177, 9.337, 22.08], [8.924, 2.974, 21.796], [8.958, 5.3, 19.391], [8.927, 8.22, 21.795], [0.177, 9.336, 22.081], [7.172, 0.204, 23.554], [0.188, 4.428, 20.088], [5.693, 9.685, 15.955], [0.24, 9.712, 19.988], [8.923, 1.5, 23.182], [5.426, 2.974, 21.798], [1.535, 0.668, 19.46], [5.429, 5.503, 21.606], [9.617, 7.243, 16.006], [7.018, 7.952, 16.306], [-0.102, 2.256, 17.464], [5.394, 4.293, 17.865], [3.679, 0.201, 23.552], [1.929, 2.971, 21.793], [0.178, 2.644, 23.605], [8.868, 0.162, 19.468], [5.425, 0.251, 21.594], [3.678, 7.895, 23.61], [7.187, 4.176, 19.902], [1.928, 8.221, 21.795], [7.209, 1.467, 19.358], [5.429, 6.75, 23.192], [2.409, 7.369, 19.118], [10.154, 9.379, 16.841], [5.426, 1.497, 23.182], [7.028, 10.225, 14.414], [5.109, 7.284, 18.748], [0.17, 0.203, 23.552], [5.528, 0.437, 19.51], [7.315, 6.702, 19.981], [1.745, 5.551, 19.438], [7.155, 9.486, 20.058], [2.356, 6.72, 14.98], [9.003, 0.794, 17.451], [7.174, 5.454, 23.57], [8.926, 6.751, 23.191], [3.674, 2.643, 23.612], [3.678, 4.087, 22.086], [1.925, 0.248, 21.6], [1.001, 0.264, 17.542], [3.678, 5.453, 23.561], [1.298, 8.343, 16.636], [0.447, 4.924, 15.107], [2.285, 5.05, 17.491], [5.054, 5.279, 14.362], [2.767, 8.883, 14.918], [1.134, 4.467, 12.175], [2.944, 4.874, 14.122], [4.163, 0.382, 15.001], [8.915, 8.871, 18.315], [8.625, 9.895, 13.804], [8.213, 4.89, 15.35], [1.786, 2.514, 18.312], [5.935, 1.565, 16.288], [5.706, 5.648, 12.822], [3.832, 9.024, 16.945], [9.76, 2.706, 15.553], [3.661, 2.983, 15.802], [3.688, 8.349, 18.533], [8.057, 6.483, 16.108], [0.056, 6.226, 18.391], [7.135, 2.899, 17.694], [4.88, 8.467, 14.638], [5.449, 9.536, 12.766]]}, "run_times": ["melt and quench of 2 cells with the learned potential PET-MAD, 64 runs (166 atoms): 2,104 to 4,694 s each on 4 vCPUs (AMD EPYC, Intel Xeon).", "r²SCAN relaxation in VASP, 128 runs (166 atoms): 551 to 18,823 s each on 16 vCPUs (AMD EPYC, Intel Xeon).", "HSE06 single point in VASP, 4 runs (166 atoms): 1,430 to 2,333 s each on 16 vCPUs (AMD EPYC, Intel Xeon)."]}